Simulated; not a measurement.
{"formula": "Rb2Ce2USe6", "space_group": "C2/m", "property": "relaxed structure and formation energy", "method": {"name": "r²SCAN+rVV10", "program": "dft", "known_error": "On compounds of Pa to Cm in our tests, with or without rVV10, it missed over 50 measured formation enthalpies by 0.07 to 0.08 eV per atom and 147 volumes by 2.2% on average. Its competing phases and elements may have used any of our builds. Put on one zero, their energies agreed within 0.13 meV per atom in nine of ten, but about one magnetic run in fifty ended in another state."}, "notes": ["A learned potential took the relaxation's first steps, and DFT finished it. No distortion of lower symmetry was looked for, except any that an order of spins or orbitals brings, so the crystal may be unstable against one.", "The values with spin–orbit coupling rest on a further run, with no atom moved and the spins started along c. All the others leave it out. With Pa to Cm we haven't tested the coupling's effect on the formation energy against measurement, and it can differ much between functionals and between programs.", "The hull is built from a list of measured and predicted phases of these elements, in the same method. Most of those were relaxed by a learned potential and then loosely by DFT, which in a few left the potential's cell as it was.", "In our tests the cohesive energies of Th to Cm missed by up to 1 eV per atom.", "A label such as Se1 counts that element's sites, in the structure's order.", "The formation energy is relative to bcc Rb, fcc Ce, α-U and trigonal Se.", "Our list of phases has no other structure of this formula, so none was compared.", "r²SCAN leaves the 4f electron of trivalent Ce at the Fermi level, which can make an insulator a metal. A partly filled 4f shell has several states in r²SCAN, and a calculation can end in one that is up to 0.1 eV per atom above the lowest.", "A partly filled 5f shell has several states in r²SCAN, and a calculation can end in one that is up to 0.1 eV per atom above the lowest, with another gap and another ranking of the magnetic orders.", "The moments on uranium are the spins alone, without the orbital moment, which opposes the spin and is usually as large or larger. The real moments on uranium, and their order, may be quite different, or they may vanish.", "Uranium has no stable isotope, so this crystal is radioactive.", "r²SCAN+rVV10 can choose the wrong magnetic order, or give one to a crystal that really has none.", "The moment on Ce is the spin alone, without the orbital moment, which opposes the spin and is usually larger."], "caution": "Some of these results are doubtful; see the notes after them.", "structure": {"cell": {"a": 7.477, "b": 12.903, "c": 8.365, "beta": 107.69}, "sites": [["Rb", "4g", 0, 0.1701, 0], ["Ce", "4h", 0, 0.3336, 0.5], ["U", "2c", 0, 0, 0.5], ["Se", "4i", 0.2517, 0, 0.304], ["Se", "8j", 0.2269, 0.1613, 0.6965]], "relaxed_in": "r²SCAN+rVV10", "before_relaxation": {"source": "a calculated one from the Alexandria database", "space_group": "C2/m", "cell": {"a": 7.459, "b": 12.85, "c": 8.53, "beta": 107.09}, "sites": [["Rb", "4g", 0, 0.1689, 0], ["Ce", "4h", 0, 0.334, 0.5], ["U", "2c", 0, 0, 0.5], ["Se", "4i", 0.2575, 0, 0.3077], ["Se", "8j", 0.2266, 0.1628, 0.6922]]}}, "values": {"formation_energy_eV_per_atom": -1.866, "energy_above_hull_meV_per_atom": 25, "cohesive_energy_eV_per_atom": 4.83, "band_gap_eV": 0.28, "gap_is_direct": false, "least_direct_gap_eV": 0.29, "density_g_per_cm3": 5.02, "volume_Å3_per_atom": 34.95, "magnetic_order": "ferromagnetic", "kind_of_order_is_decided_in_this_method": false, "net_moment_μB_per_formula_unit": 4.0, "formation_energy_with_spin_orbit_eV_per_atom": -1.866, "band_gap_with_spin_orbit_eV": 0.26, "dimensions_of_bonding": 3, "is_polar": false, "nearest_neighbours_Å": {"U–Se": 2.85, "Ce–Se": 2.97, "Rb–Se": 3.45}, "neighbours": {"Rb": "6 Se (2 at 3.45, 2 at 3.46 and 2 at 3.49 Å) [RbSe₆ octahedron, angles 74 to 104°]", "Ce": "6 Se (2 at 2.97, 2 at 2.98 and 2 at 2.99 Å) [CeSe₆ octahedron, angles 83 to 96°]", "U": "6 Se (2 at 2.85 and 4 at 2.87 Å) [USe₆ octahedron, angles 87 to 93°]", "Se1": "1 U at 2.85 Å, 2 Ce at 2.98 Å and 2 Rb at 3.45 Å", "Se2": "1 U at 2.87 Å, 2 Ce at 2.97 and 2.99 Å and 2 Rb at 3.46 and 3.49 Å"}, "lowest_mixture_of_other_formulas": [{"formula": "RbCeSe2", "space_group": "R-3m", "share_of_atoms": 0.485, "formation_energy_eV_per_atom": -2.017, "structure_is_from": "the Materials Project"}, {"formula": "Rb2U2Se5", "space_group": "Cmce", "share_of_atoms": 0.273, "formation_energy_eV_per_atom": -1.573, "structure_is_from": "Alexandria"}, {"formula": "Ce2USe5", "space_group": "Pnma", "share_of_atoms": 0.242, "formation_energy_eV_per_atom": -1.998, "structure_is_from": "the Materials Project"}], "energy_above_that_mixture_meV_per_atom": 25}, "notes_on_the_results": {"notes": ["Through its 6 Se, Ce shares edges with 3 Ce and 3 U. Through its 6 Se, U shares edges with 6 Ce. That count leaves out Rb.", "The magnetic order is undecided, since no other order was obtained on this structure.", "The band gap is indirect, from Γ to the zone-boundary point k = (0.5, 0.5, −0.5). Both edges of the gap belong to the majority spin. The least direct gap within one spin lies at a point near k = (0.01, 0.41, −0.02). r²SCAN puts the filled 5f levels of uranium too high and the empty ones too low, so the real gap may be much wider than r²SCAN's. Here k is in the reciprocal axes of the conventional cell.", "Spin–orbit coupling changes the gap by at most a third, and on average narrows the direct gaps by under a third of the least one, so the bands are taken not to be inverted by it."]}, "run_times": {"relaxation_and_ground_state": ["The learned potential PET-OMat, first guess at the structure, which DFT may not use (11 atoms): 8 s on 4 vCPUs (AMD EPYC).", "r²SCAN+rVV10 single point, 5 runs (11 atoms, spin-polarised): from 2.2 min to 14 min (both of those: 32 k-points, light settings) on 4 vCPUs (Intel Xeon), summing to 39 min.", "r²SCAN+rVV10 single point, 10 runs (spin-polarised): from 36 s to 6.7 min (both of those: 22 atoms, 21 k-points, light settings) on 16 vCPUs, summing to 20 min.", "r²SCAN+rVV10 relaxation, with its SCF unconverged, 5 runs (spin-polarised): from 91 s (11 atoms, 48 k-points) to 15 min (22 atoms, 48 k-points) on 16 vCPUs, summing to 32 min.", "r²SCAN+rVV10 relaxation, 2 runs (11 atoms, spin-polarised): 3.8 min (100 k-points, 5 steps) and 5.8 min (48 k-points, 6 steps) on 16 vCPUs (AMD EPYC).", "r²SCAN+rVV10 relaxation, 4 runs (22 atoms, spin-polarised): from 22 min (32 k-points, 5 steps) to 41 min (32 k-points, 4 steps) on 32 vCPUs, summing to 1.9 h.", "r²SCAN+rVV10 single point (11 atoms, 32 k-points, light settings): 27 s on 4 vCPUs (Intel Xeon).", "r²SCAN+rVV10 single point, 5 runs (spin-polarised): from 22 s (22 atoms, 18 k-points, light settings) to 64 s (22 atoms, 48 k-points) on 16 vCPUs, summing to 2.8 min.", "r²SCAN+rVV10 single point with band energies, 3 runs (11 atoms, spin-polarised): from 34 s (100 k-points, bands at 92 k-points) to 89 s (100 k-points, bands at 204 k-points) on 16 vCPUs, summing to 3.3 min.", "r²SCAN+rVV10+SOC single point with band energies, 2 runs (11 atoms, 48 k-points): 58 s (with a search for the band edges over many further k-points) and 67 s (bands at 16 k-points) on 16 vCPUs (AMD EPYC).", "Together these used 83 vCPU-hours."]}}